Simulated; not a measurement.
{"formula": "Ba2AlTiTe5", "space_group": "Cmc2_1", "property": "effective masses", "method": {"name": "r²SCAN+rVV10 without spin–orbit coupling or phonons, as the bare bands' conductivity masses, averaged over each edge's carriers at 300 K", "program": "The DFT code and BoltzTraP2 26.3.1"}, "notes": ["A carrier's mass is the harmonic mean over directions.", "The distance to the next band is the least at one k-point, among the states within 0.1 eV of the edge.", "A density-of-states mass is that of one band with both spins which would hold as many carriers.", "The moments are held in their order, which a real crystal may have lost at 300 K. Another order, even of nearly the same energy, can halve or double a heavy mass.", "Values are capped at 50 mₑ. A heavier mass is only rough, and the interpolation's noise can make it far too light.", "Coordinates of k are in the reciprocal axes of the conventional cell.", "The remaining notes are on the crystal's structure and ground state.", "Without a U, the gap in r²SCAN+rVV10 of a compound with moments on an open d shell can be several times too narrow.", "r²SCAN+rVV10 can choose the wrong magnetic order, or give one to a crystal that really has none."], "caution": "Some of these results are doubtful; see the notes after them.", "values": {"electron_mass_mₑ": 14, "electron_masses_by_direction_mₑ": {"along a": 10, "along c": 11, "along b": 48}, "electron_density_of_states_mass_mₑ": 6.9, "effective_density_of_conduction_states_at_300_K_per_cm3": 4.6e+20, "conduction_bottom_at": "near k = (0.35, 1, 0)", "distance_to_the_next_conduction_band_of_its_spin_eV": 0.0, "distance_to_the_conduction_bottom_of_the_other_spin_eV": 0.33, "hole_mass_mₑ": 3.5, "hole_masses_by_direction_mₑ": {"along a": 1.2, "along c": 28, "along b": "over 50"}, "hole_density_of_states_mass_mₑ": 6.1, "effective_density_of_valence_states_at_300_K_per_cm3": 3.7e+20, "valence_top_at": "near k = (0.25, 0, 0)", "distance_to_the_next_valence_band_of_its_spin_eV": 0.0, "distance_to_the_valence_top_of_the_other_spin_eV": 0.4}, "structure": {"cell": {"a": 4.408, "b": 19.796, "c": 13.879}, "sites": [["Ba", "4a", 0, 0.1234, 0], ["Ba", "4a", 0, 0.1317, 0.3783], ["Al", "4a", 0, 0.4353, 0.2586], ["Ti", "4a", 0, 0.209, 0.6674], ["Te", "4a", 0, 0.0531, 0.6499], ["Te", "4a", 0, 0.2952, 0.0389], ["Te", "4a", 0, 0.3073, 0.3113], ["Te", "4a", 0, 0.3462, 0.6866], ["Te", "4a", 0, 0.5005, 0.4182]], "relaxed_in": "r²SCAN+rVV10", "starting_structure": "a calculated one from the Alexandria database"}, "ground_state": {"method": "r²SCAN+rVV10", "program": "dft", "energy_above_hull_meV_per_atom": 35, "magnetic_order": "ferromagnetic", "kind_of_order_is_decided_in_this_method": false}, "notes_on_the_results": {"notes": ["Holes, whose edge lies at a point near k = (0.25, 0, 0): 1.24 mₑ along a, 28.3 along c and 71 along b, with a harmonic mean of 3.51. Their density-of-states mass, that of one band with both spins which would hold as many carriers as all their valleys do, is 6.05 mₑ. At the edge's own wavevector, the next band of its spin lies 0.05 eV lower. Among the states within 0.1 eV of the edge, that vertical distance falls to zero. The other spin's edge lies about 0.40 eV lower.", "HSE06 puts the conduction bottom at Γ, so the electrons' masses may differ from these.", "HSE06 puts the valence top at Γ, so the holes' masses may differ from these.", "The gap of these bands, 0.73 eV, is well under HSE06's, 1.70, but HSE06 can overstate the gaps of such compounds, so either may be the nearer.", "A check of the slopes at some points suggests that the interpolation makes the electrons about 7% too light.", "The remaining notes are on the crystal's structure and ground state.", "The magnetic order is undecided, since the lowest states are too close to rank with confidence."], "on_the_method": {"known_error": "We have no test on magnets or on bands as narrow as its electrons' and holes', whose masses depend strongly on the functional, and whose real carriers often hop as small polarons."}}, "run_times": {"this_property": ["r²SCAN+rVV10 single point with band energies, 6 runs (18 atoms, 80 k-points, spin-polarised): from 40 s (bands at 2 k-points) to 4.0 min (bands at 320 k-points) on 16 vCPUs (AMD EPYC), summing to 15 min.", "BoltzTraP2, band interpolation and Boltzmann transport (18 atoms, 10 bands, 343 irreducible k-points): 3 s on 4 vCPUs (AMD EPYC).", "Together these used 4.0 vCPU-hours."]}}